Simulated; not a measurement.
{"formula": "CaLa2Ru", "space_group": "R3m", "property": "relaxed structure and formation energy", "method": {"name": "r²SCAN", "program": "dft", "known_error": "On alloys and other crystals with few anions or none in our tests, it missed measured formation enthalpies by 0.05 eV per atom and volumes by 1.5% on average. Its competing phases and elements may have used any of our builds. Put on one zero, their energies agreed within 0.13 meV per atom in nine of ten, but about one magnetic run in fifty ended in another state."}, "notes": ["A learned potential took the relaxation's first steps, and DFT finished it. No distortion of lower symmetry was looked for, except any that an order of spins or orbitals brings, so the crystal may be unstable against one.", "In our tests the cohesive energies of 22 transition metals missed by 0.4 eV per atom on average, and a compound carries its elements' errors in proportion.", "The states at the Fermi level are averaged over about 0.1 eV.", "A label such as La1 counts that element's sites, in the structure's order."], "structure": {"cell": {"a": 4.126, "c": 29.253}, "sites": [["Ca", "3a", 0, 0, 0], ["La", "3a", 0, 0, 0.22], ["La", "3a", 0, 0, 0.4499], ["Ru", "3a", 0, 0, 0.8357]], "relaxed_in": "r²SCAN", "before_relaxation": {"source": "a calculated one from the Alexandria database", "space_group": "R3m", "cell": {"a": 4.134, "c": 28.789}, "sites": [["Ca", "3a", 0, 0, 0], ["La", "3a", 0, 0, 0.2207], ["La", "3a", 0, 0, 0.4484], ["Ru", "3a", 0, 0, 0.8351]]}}, "values": {"formation_energy_eV_per_atom": null, "cohesive_energy_eV_per_atom": 4.23, "band_gap_eV": 0.0, "states_at_fermi_level_per_eV_per_atom": 0.58, "unenhanced_sommerfeld_coefficient_mJ_per_K2_per_mol_of_atoms": 1.36, "density_g_per_cm3": 4.84, "volume_Å3_per_atom": 35.93, "magnetic_order": "ferrimagnetic", "kind_of_order_is_decided_in_this_method": true, "net_moment_μB_per_formula_unit": 0.12, "dimensions_of_bonding": 3, "is_polar": true, "nearest_neighbours_Å": {"La–Ru": 2.81, "Ca–La": 4.08}, "neighbours": {"Ca": "6 La (3 at 4.08 and 3 at 4.16 Å) and 6 Ca at 4.13 Å [anticuboctahedron]", "La1": "3 Ru at 2.81 Å, 3 La at 3.85 Å and 3 Ca at 4.08 Å", "La2": "3 Ru at 2.83 Å, 9 La (3 at 3.85 and 6 at 4.13 Å) and 3 Ca at 4.16 Å", "Ru": "6 La (3 at 2.81 and 3 at 2.83 Å) [octahedron, angles 86 to 94°]"}, "energy_above_hull_meV_per_atom": null}, "notes_on_the_results": {"notes": ["The energy above the hull has no value, since the competing phases weren't searched for spins that no one atom holds, which could lower them too. Nor were the elements, so the formation energy, which such spins could change by much of its size, has no value either. Another structure of this formula, one from Alexandria in space group C2/m, lies 46 meV per atom below the crystal's state without spin.", "The spin density's absolute value adds up to 0.90 μB per formula unit, and the moments within atomic spheres, without their signs, to 0.05. Before it's relaxed, this state lies 6.5 meV per atom below the one without spin. DFT often gives a metal weak moments that the real one lacks, so this one's may not be real."]}, "run_times": {"relaxation_and_ground_state": ["The learned potential PET-MAD, first guess at the structure, which DFT may not use (4 atoms): 9 s on 4 vCPUs (AMD EPYC).", "r²SCAN single point, 7 runs: from 11 s (4 atoms, 338 k-points, light settings) to 71 s (8 atoms, 169 k-points, spin-polarised, light settings) on 4 vCPUs (Intel Xeon), summing to 3.9 min.", "r²SCAN single point, 2 runs (8 atoms, 196 k-points, spin-polarised, light settings): 70 s to 1.9 min each on 16 vCPUs (Intel Xeon).", "r²SCAN relaxation, 4 runs: from 37 s (4 atoms, 338 k-points, spin-polarised, 5 steps) to 9.9 min (8 atoms, 968 k-points, spin-polarised, 4 steps) on 16 vCPUs (Intel Xeon), summing to 13 min.", "r²SCAN single point, 13 runs: from 11 s (4 atoms, 128 k-points, light settings) to 7.0 min (4 atoms, 2,000 k-points, spin-polarised) on 4 vCPUs (Intel Xeon), summing to 21 min.", "r²SCAN relaxation (4 atoms, 2,000 k-points, spin-polarised, 5 steps): 9.6 min on 4 vCPUs (Intel Xeon).", "r²SCAN single point with band energies (4 atoms, 2,000 k-points, bands at 180 k-points, spin-polarised): 3.8 min on 4 vCPUs (Intel Xeon).", "Together these used 6.7 vCPU-hours."]}}